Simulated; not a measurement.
{"formula": "Sc3GaO", "space_group": "P6_3/mmc", "property": "magnetic ground state among collinear orders", "method": {"name": "r²SCAN", "program": "dft", "known_error": "On metals with no moment on V to Ni or in an f shell in our tests, it told rightly whether a magnet has a net moment or is an antiferromagnet in 4 of 7, gave moments to 7 of 18 that have no magnetic order, and made weak magnets' moments several times too large. Its competing phases and elements may have used any of our builds. Put on one zero, their energies agreed within 0.13 meV per atom in nine of ten, but about one magnetic run in fifty ended in another state."}, "notes": ["The moments are spins alone, and a site's is that within a sphere whose radius is about 0.4 of its atom's shortest bond.", "r²SCAN can give a metal moments that are too large, or that the real one lacks, and can choose the wrong order."], "caution": "Some of these results are doubtful; see the notes after them.", "values": {"magnetic_order": "ferromagnetic", "kind_of_order_is_decided_in_this_method": true, "net_moment_μB_per_formula_unit": 1.29, "magnetisation_T": 0.18, "site_moments_μB": {"Sc": 0.2, "Ga": -0.07}, "spin_polarisation_at_fermi_level_percent": -27, "list_of_orders": [{"order": "parallel spins", "energy_meV_per_magnetic_atom": 0}, {"order": "spins opposed in 2/3 of the Sc–Sc pairs at 3.09 Å and all at 4.40 Å (0.2 μB on only 1/3 of the Sc)", "energy_meV_per_magnetic_atom": 6.1}, {"order": "no moments", "energy_meV_per_magnetic_atom": 35}]}, "structure": {"cell": {"a": 6.114, "c": 5.132}, "sites": [["Sc", "6h", 0.8315, 0.663, 0.25], ["Ga", "2c", "1/3", "2/3", 0.25], ["O", "2a", 0, 0, 0]], "relaxed_in": "r²SCAN", "starting_structure": "a calculated one from the Alexandria database"}, "ground_state": {"method": "r²SCAN", "program": "dft", "energy_above_hull_meV_per_atom": 28}, "notes_on_the_results": {"notes": ["By their coarse meshes of k-points, the list's energies can be several meV off.", "The polarisation is averaged over about 0.1 eV, and is negative since it favours the minority spin.", "The crystal lies 28 meV per atom above another structure of this formula, one from OQMD in space group Pm-3m.", "The pairs that O bridges at over 140° are Sc–O–Sc at 4.40 Å (180°).", "This is the lowest state found from 12 collinear starts. The list's distances and energies, per Sc, are from rougher runs with fewer k-points, on the structure relaxed from parallel spins. With the two compared states relaxed and with the full k-points, the best other state lies 5.5 meV per Sc higher."]}}